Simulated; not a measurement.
{"formula": "Rb4YNp3O12", "space_group": "Im-3m", "property": "refractive index and optical absorption", "method": {"name": "r²SCAN by independent particles, moved to HSE06's gap, without excitons, local fields, phonons or spin–orbit coupling", "program": "dft", "known_error": "In our test on PbTe, whose gap spin–orbit coupling nearly closes, this method falsely made it a solar cell of 28% efficiency."}, "notes": ["Spin–orbit coupling, which is left out, splits a partly filled f shell, and may change the gap and this spectrum markedly.", "The onsets share the error of HSE06's gap. We have no test on such magnets, and in our tests on four magnetic dioxides of actinides HSE06 missed the measured gap by 0.3 eV on average.", "The remaining notes are on the crystal's structure and ground state.", "A partly filled 5f shell has several states in r²SCAN, and a calculation can end in one that is up to 0.1 eV per atom above the lowest, with another gap and another ranking of the magnetic orders.", "The ground state's moments on neptunium are the spins alone, without the orbital moments that spin–orbit coupling brings. The real moments on neptunium, and their order, may be quite different, or they may vanish.", "r²SCAN puts the filled 5f levels of neptunium too high and the empty ones too low, so the real gap may be much wider than r²SCAN's, as it was by 1.5 to 2 eV in our tests of three dioxides.", "The ground state's two gaps alone don't show whether spin–orbit coupling has inverted the bands.", "With spin–orbit coupling a gap in r²SCAN is usually too narrow, unless the bands are inverted, so it needn't be nearer the real one than the gap without.", "r²SCAN can choose the wrong magnetic order, or give one to a crystal that really has none."], "caution": "Some of these results are doubtful; see the notes after them.", "structure": {"cell": {"a": 8.599}, "sites": [["Rb", "8c", 0.25, 0.25, 0.25], ["Y", "2a", 0, 0, 0], ["Np", "6b", 0, 0.5, 0.5], ["O", "12d", 0.25, 0, 0.5], ["O", "12e", 0.2667, 0, 0]], "relaxed_in": "r²SCAN", "starting_structure": "a calculated one from the Alexandria database"}, "values": {"refractive_index_at_long_wavelengths": 2.04, "electronic_permittivity": 4.15, "refractive_index_at_589_nm": 2.11, "abbe_number": 15, "onset_of_direct_absorption_at_1_per_μm_eV": 2.9, "onset_above_band_gap_eV": 0.13, "onset_of_direct_absorption_at_10_per_μm_eV": 3.17, "direct_absorption_at_589_nm_per_μm": 0, "efficiency_of_an_ideal_solar_cell_0.5_μm_thick_by_direct_absorption_percent": 4.9}, "ground_state": {"method": "r²SCAN", "program": "dft", "energy_above_hull_meV_per_atom": 20, "magnetic_order": "ferrimagnetic", "kind_of_order_is_decided_in_this_method": false}, "notes_on_the_results": {"notes": ["Spin–orbit coupling takes much of r²SCAN's gap, so this spectrum, which lacks it, may be far from the real one.", "Every transition is moved up by 2.25 eV, which makes the least direct gap 2.85 eV, as in HSE06. The band gap in HSE06 is 2.77 eV, and without phonons nothing is absorbed between the two. The calculated cell is nearly 4 copies of a smaller one, whose bands it folds together, so the least direct gap here may be an indirect gap of that smaller cell.", "The transition across r²SCAN's least direct gap, at Γ in this cell's folded zone, is forbidden or nearly so: its Kane energy 2|p|²/m is under 0.01 eV. No transition at that point up to 3.0 eV higher has a mean Kane energy of 1 eV.", "Some polarisation reaches 1 per μm at 2.87 eV, and at 3.11 eV all of them do, a spread of 0.24 eV. In between, the strongest absorption falls back to 1.5 per μm, at 3.11 eV.", "Up to 10 eV, the mean ε₂, smoothed by 0.1 eV, has peaks of 1.8 at 3.3 eV, 3.7 at 5.5 eV, 4.2 at 7.3 eV and 4.4 at 8.5 eV.", "Sunlight (AM1.5G) offers 3.4 mA/cm² above the band gap of 2.77 eV, of which a film 500 nm thick on a mirror, with no reflection at its front, absorbs 2.2 by direct transitions. With only the radiative loss of a perfect absorber with that gap, a film's efficiency would be 4.9%. That is as uncertain as the absorption near the edge.", "The shift exceeds the gap that it corrects, so the strength of the absorption near the edge is uncertain. Where that absorption is strong, the index is uncertain too, even at long wavelengths. In a magnet one shift for all transitions is crude, and those within an ion's own shell, which colour many such crystals, are missing. Its magnetic order, with its orbitals, has less symmetry than the given structure, and so adds to any difference between polarisations. Domains, or warmth, would average that part out. With Np, spin–orbit coupling could lower the edge by anything from almost nothing to about 1.2 eV, and no value from this spectrum is corrected for that. If p, d or f levels of Np form a band edge, spin–orbit coupling mixes them, which can brighten a weak or forbidden transition, though not one that parity forbids, and can shrink the spread between polarisations. r²SCAN misplaces the f levels of Np, so the transitions from or to them are unreliable.", "The order of its spins splits polarisations that the given structure makes alike, so the spread of the onsets is unsure, and the birefringence may owe something to that order.", "The remaining notes are on the crystal's structure and ground state.", "The magnetic order is undecided, since the lowest states are too close to rank with confidence.", "The gap depends on the order: in r²SCAN and on the same k-points, another state, with opposed spins and no net moment, has a gap that is 0.16 eV wider.", "A distortion to a lower symmetry shifts atoms by up to 0.08 Å, which is averaged out in the structure that is given."]}, "run_times": {"this_property": ["HSE06 single point with band energies, 2 runs (20 atoms, 3×3×3 k-mesh, bands at 6 k-points, spin-polarised): 6.5 to 13 min each on 16 vCPUs (Intel Xeon).", "PBEsol+U single point, 2 runs (20 atoms, 2×2×2 k-mesh, spin-polarised): 17 to 24 s each on 4 vCPUs (AMD EPYC).", "PBEsol+U search for the lowest filling of the orbitals (20 atoms, 2×2×2 k-mesh, spin-polarised, light settings): 3.1 min on 4 vCPUs (AMD EPYC).", "r²SCAN single point with independent-particle optics, 2 runs (20 atoms, 108 k-points, spin-polarised): 1.8 min (1 k-point for the optics, 68 empty bands) and 30 min (107 empty bands, k·p interpolation between the k-points) on 16 vCPUs (Intel Xeon).", "Together these used 14 vCPU-hours."]}}